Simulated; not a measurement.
{"formula": "C11H12N4", "space_group": "P-1", "property": "refractive index and optical absorption", "method": {"name": "r²SCAN+rVV10 by independent particles, moved to HSE06's gap, without excitons, local fields, phonons or spin–orbit coupling", "program": "dft", "known_error": "In our tests on three crystals of molecules or rare-gas atoms the refractive index was 6 to 9% too high, partly because their relaxed cells are denser than the measured ones."}, "notes": ["Local fields, which are strong in a molecule or a molecular ion, would lower the index most along its bonds, and can halve the birefringence.", "The onsets rest on HSE06's gap, which is too narrow in such crystals, and leave out excitons, which lower a real edge and so take back much of that error, or reverse it. In our two tests, that gap lay 0.3 and 0.4 eV above the measured edge of absorption.", "Coordinates of k are in the reciprocal axes of the conventional cell.", "The remaining notes are on the crystal's structure and ground state.", "In a crystal of molecules, the gap in r²SCAN+rVV10 was typically 35 to 45% narrower than by G₀W₀ in our tests."], "values": {"refractive_index_at_long_wavelengths": 1.88, "electronic_permittivity": 3.52, "refractive_index_at_589_nm": 1.99, "refractive_index_at_589_nm_by_polarisation": {"at 18° from a": 1.54, "at 45° from b": 1.98, "at 47° from c": 2.37}, "birefringence_at_long_wavelengths": 0.641, "birefringence_at_589_nm": 0.83, "abbe_number": 7.6, "onset_of_direct_absorption_at_1_per_μm_eV": 3.0, "onset_above_band_gap_eV": 0.03, "onset_of_direct_absorption_at_10_per_μm_eV": 3.15, "direct_absorption_at_589_nm_per_μm": 0, "efficiency_of_an_ideal_solar_cell_0.5_μm_thick_by_direct_absorption_percent": 4.5}, "structure": {"cell": {"a": 6.943, "b": 7.533, "c": 9.594, "alpha": 80.71, "beta": 85.61, "gamma": 85.59}, "sites": [["C", "2i", 0.1145, 0.242, 0.1387], ["C", "2i", 0.1506, 0.2934, -0.0071], ["C", "2i", 0.1525, 0.065, 0.2009], ["C", "2i", 0.2004, 0.5301, 0.5941], ["C", "2i", 0.2243, 0.1677, 0.9095], ["C", "2i", 0.2285, 0.937, 0.1177], ["C", "2i", 0.2648, 0.9886, 0.9708], ["C", "2i", 0.2768, 0.7507, 0.1771], ["C", "2i", 0.286, 0.4381, 0.4748], ["C", "2i", 0.3494, 0.2428, 0.5085], ["C", "2i", 0.3475, 0.8554, 0.8886], ["H", "2i", 0.0598, 0.3415, 0.2042], ["H", "2i", 0.0809, 0.4544, 0.6488], ["H", "2i", 0.1247, 0.4327, 0.9449], ["H", "2i", 0.1262, 0.0232, 0.3137], ["H", "2i", 0.1483, 0.6682, 0.5563], ["H", "2i", 0.2288, 0.166, 0.5605], ["H", "2i", 0.2532, 0.2067, 0.7966], ["H", "2i", 0.3095, 0.5307, 0.6707], ["H", "2i", 0.3783, 0.8904, 0.7753], ["H", "2i", 0.4003, 0.1899, 0.412], ["H", "2i", 0.4051, 0.5142, 0.1216], ["H", "2i", 0.4666, 0.2229, 0.5811], ["N", "2i", 0.2479, 0.6922, 0.3127], ["N", "2i", 0.3089, 0.5113, 0.3441], ["N", "2i", 0.3557, 0.6422, 0.0827], ["N", "2i", 0.3936, 0.6902, 0.9426]], "relaxed_in": "r²SCAN+rVV10", "starting_structure": "a measured one from the Crystallography Open Database"}, "ground_state": {"method": "r²SCAN+rVV10", "program": "dft", "energy_above_hull_meV_per_atom": 234, "magnetic_order": "none"}, "notes_on_the_results": {"notes": ["Every transition is moved up by 0.76 eV, which makes the least direct gap 2.98 eV, as in HSE06. That is also its band gap, to within 0.02 eV.", "The transition across r²SCAN+rVV10's least direct gap, at the zone-boundary point k = (0.5, 0.5, 0), is weak: its Kane energy 2|p|²/m is 0.19 eV, as a mean over polarisations. The first transition at that point whose mean Kane energy is 1 eV or more lies 0.27 eV higher.", "Some polarisation reaches 1 per μm at 2.98 eV, and at 3.25 eV all of them do, a spread of 0.27 eV. The first polarisation lies at 24° from b and the last at 13° from a, 86° apart.", "Up to 10 eV, the mean ε₂, smoothed by 0.1 eV, has peaks of 4.0 at 3.3 eV, 5.9 at 5.0 eV, 3.4 at 5.7 eV and 1.1 at 8.6 eV.", "Sunlight (AM1.5G) offers 2.1 mA/cm² above the band gap of 2.97 eV, of which a film 500 nm thick on a mirror, with no reflection at its front, absorbs 1.8. With only the radiative loss of a perfect absorber with that gap, a film's efficiency would be 4.5%.", "The remaining notes are on the crystal's structure and ground state.", "Its volume ends 8% smaller than in the measured structure from which it began. The calculation leaves out thermal and zero-point expansion."]}, "run_times": {"this_property": ["HSE06 single point with band energies (54 atoms, 24 k-points, bands at 6 k-points): 28 s on 32 vCPUs (AMD EPYC).", "r²SCAN+rVV10 single point with independent-particle optics (54 atoms, 36 k-points, 18-point k-mesh for the optics, 200 bands, k·p interpolation between the k-points): 26 s on 16 vCPUs (AMD EPYC).", "r²SCAN+rVV10 single point with independent-particle optics (54 atoms, 36 k-points, 1 k-point for the optics, 69 empty bands): 28 s on 16 vCPUs (AMD EPYC).", "Together these used 29 vCPU-minutes."]}}